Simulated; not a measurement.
{"material": "amorphous Hf₀.₇Si₀.₃O₁.₄₅N₀.₃₆ on GaN", "family": "amorphous insulators on GaN and silicon carbide", "design": {"channel": "GaN", "host": "Hf", "guest": "Si", "share": 0.3, "nitrogen": 0.2}, "what": "one periodic stack of amorphous Hf₀.₇Si₀.₃O₁.₄₅N₀.₃₆ and GaN(0001), with two interfaces", "formula": "Ga120Hf28H18N136O65Si12", "method": "Quenched from the melt with the learned potential PET-MAD, and partly relaxed in r²SCAN with the channel's inner planes held. The barriers use this stack's line-up, HSE06 edges for the channel, and dielectric-dependent PBE0 edges for the vibrating glass. The channel is two mirrored halves, whose backs are capped with hydrogen and face each other across a gap.", "check_against_measurements": {"summary": "Barriers for holes were compared with 18 photoemission values from three groups, mostly of simple oxides on GaN. A change of insulator within one group's values was 0.63 eV off, against 1.03 eV for predicting no change, but among the metal oxides alone it was hardly better than predicting no change. Barriers for electrons failed the same check (1.6 eV off, no better than no change), and oxynitrides, the interface's own dipole and the other properties are unchecked.", "properties": {"barrier for holes": {"bar": "missed, with an error in a change of 0.63 eV, where 0.5 was allowed and predicting no change gives 1.03", "least_change_taken_as_resolved": "0.65 eV"}}, "failed": {"barrier for electrons": "an error in a change of 1.63 eV, against a bar of 0.50 and 1.60 for predicting no change"}}, "known_limit": "Against 12 measured cases on GaN and SiC, ten of this method's conduction edges were within about 0.8 eV, as often high as low. MgO's was about 3 eV too low, and that of an oxide of Al and Ti 1.5 eV too high. So a change in the barrier for electrons between insulators was no better than predicting none.", "caveats": ["By our own rule, a cell is partly crystallised if its cations' strongest Bragg peak is over half a perfect crystal's. Glassy ones have 0.15 to 0.4 of it, and some lie between.", "The hybrid's gaps of these glasses can miss those of real films by about 2 eV either way. Silica's is 9.9 eV against a measured 8.9 (Afanas'ev and Stesmans, 2000), and MgO's barriers on GaN are 2.3 eV for holes and 0.1 for electrons, against a measured 1.2 and 2.8 (Supardan and colleagues, 2019)."], "against_photoemission": "This very pair wasn't compared. In the check's HfO₂ on GaN, the barrier for holes is 0.31 eV above the median of 2 series of measurements (whose values span 1.3 eV). Nitrogen moves the valence edge, and this design may miss by another amount.", "quench_ps": 13.8, "partly_crystallised": false, "strongest_bragg_peak_of_the_cations": 0.253, "barriers_ev": {"electrons": 2.015, "holes": 0.1}, "r2scan_gap_at_one_k_point_ev": 1.866, "largest_force_left_ev_angstrom": 0.095, "structure_from_learned_potential": {"lattice_angstrom": [[9.567, 5.524, 0.0], [-9.567, 5.524, 0.0], [0.0, 0.0, 44.785]], "sites_fractional": [["Ga", 0.9966, 0.5027, 0.6241], ["Ga", 0.1688, 0.8333, 0.6246], ["Ga", 0.0014, 0.0031, 0.6239], ["Ga", 0.1663, 0.3294, 0.6245], ["Ga", 0.3355, 0.6684, 0.628], ["Ga", 0.3334, 0.1617, 0.6286], ["Ga", 0.4991, 0.5007, 0.6254], ["Ga", 0.6687, 0.8385, 0.6268], ["Ga", 0.5029, 0.002, 0.6262], ["Ga", 0.6691, 0.3405, 0.6287], ["Ga", 0.8333, 0.6703, 0.6278], ["Ga", 0.8317, 0.1681, 0.6235], ["N", 0.1683, 0.6654, 0.6123], ["N", 0.3369, 0.0013, 0.6119], ["N", 0.172, 0.166, 0.6114], ["N", 0.331, 0.5007, 0.6123], ["N", 0.5006, 0.8333, 0.6125], ["N", 0.4987, 0.331, 0.6135], ["N", 0.6662, 0.6707, 0.6128], ["N", 0.8331, 0.0018, 0.6109], ["N", 0.6664, 0.1738, 0.6122], ["N", 0.8303, 0.5037, 0.6118], ["N", 0.0015, 0.8342, 0.6119], ["N", 0.0002, 0.3353, 0.6116], ["Ga", 0.1675, 0.6665, 0.5684], ["Ga", 0.3343, 0.0011, 0.5684], ["Ga", 0.1683, 0.1666, 0.5681], ["Ga", 0.3333, 0.5007, 0.5685], ["Ga", 0.5, 0.833, 0.5687], ["Ga", 0.4998, 0.3321, 0.5692], ["Ga", 0.667, 0.6676, 0.5688], ["Ga", 0.8328, 0.9996, 0.5676], ["Ga", 0.6659, 0.1682, 0.5685], ["Ga", 0.8318, 0.5, 0.5684], ["Ga", 0.9999, 0.8327, 0.5683], ["Ga", 0.0002, 0.3335, 0.5679], ["N", 0.0, 0.5, 0.5542], ["N", 0.1667, 0.8333, 0.5542], ["N", 0.0, 0.0, 0.5542], ["N", 0.1667, 0.3333, 0.5542], ["N", 0.3333, 0.6667, 0.5542], ["N", 0.3333, 0.1667, 0.5542], ["N", 0.5, 0.5, 0.5542], ["N", 0.6667, 0.8333, 0.5542], ["N", 0.5, 0.0, 0.5542], ["N", 0.6667, 0.3333, 0.5542], ["N", 0.8333, 0.6667, 0.5542], ["N", 0.8333, 0.1667, 0.5542], ["Ga", 0.0, 0.5, 0.5105], ["Ga", 0.1667, 0.8333, 0.5105], ["Ga", 0.0, 0.0, 0.5105], ["Ga", 0.1667, 0.3333, 0.5105], ["Ga", 0.3333, 0.6667, 0.5105], ["Ga", 0.3333, 0.1667, 0.5105], ["Ga", 0.5, 0.5, 0.5105], ["Ga", 0.6667, 0.8333, 0.5105], ["Ga", 0.5, 0.0, 0.5105], ["Ga", 0.6667, 0.3333, 0.5105], ["Ga", 0.8333, 0.6667, 0.5105], ["Ga", 0.8333, 0.1667, 0.5105], ["N", 0.1667, 0.6667, 0.4962], ["N", 0.3333, 1.0, 0.4962], ["N", 0.1667, 0.1667, 0.4962], ["N", 0.3333, 0.5, 0.4962], ["N", 0.5, 0.8333, 0.4962], ["N", 0.5, 0.3333, 0.4962], ["N", 0.6667, 0.6667, 0.4962], ["N", 0.8333, 1.0, 0.4962], ["N", 0.6667, 0.1667, 0.4962], ["N", 0.8333, 0.5, 0.4962], ["N", 0.0, 0.8333, 0.4962], ["N", 1.0, 0.3333, 0.4962], ["Ga", 0.1667, 0.6667, 0.4525], ["Ga", 0.3333, 1.0, 0.4525], ["Ga", 0.1667, 0.1667, 0.4525], ["Ga", 0.3333, 0.5, 0.4525], ["Ga", 0.5, 0.8333, 0.4525], ["Ga", 0.5, 0.3333, 0.4525], ["Ga", 0.6667, 0.6667, 0.4525], ["Ga", 0.8333, 1.0, 0.4525], ["Ga", 0.6667, 0.1667, 0.4525], ["Ga", 0.8333, 0.5, 0.4525], ["Ga", 0.0, 0.8333, 0.4525], ["Ga", 1.0, 0.3333, 0.4525], ["N", 0.0, 0.5, 0.4382], ["N", 0.1667, 0.8333, 0.4382], ["N", 0.0, 0.0, 0.4382], ["N", 0.1667, 0.3333, 0.4382], ["N", 0.3333, 0.6667, 0.4382], ["N", 0.3333, 0.1667, 0.4382], ["N", 0.5, 0.5, 0.4382], ["N", 0.6667, 0.8333, 0.4382], ["N", 0.5, 0.0, 0.4382], ["N", 0.6667, 0.3333, 0.4382], ["N", 0.8333, 0.6667, 0.4382], ["N", 0.8333, 0.1667, 0.4382], ["Ga", 0.0, 0.5, 0.3945], ["Ga", 0.1667, 0.8333, 0.3945], ["Ga", 0.0, 0.0, 0.3945], ["Ga", 0.1667, 0.3333, 0.3945], ["Ga", 0.3333, 0.6667, 0.3945], ["Ga", 0.3333, 0.1667, 0.3945], ["Ga", 0.5, 0.5, 0.3945], ["Ga", 0.6667, 0.8333, 0.3945], ["Ga", 0.5, 0.0, 0.3945], ["Ga", 0.6667, 0.3333, 0.3945], ["Ga", 0.8333, 0.6667, 0.3945], ["Ga", 0.8333, 0.1667, 0.3945], ["N", 0.1667, 0.6667, 0.3802], ["N", 0.3333, 1.0, 0.3802], ["N", 0.1667, 0.1667, 0.3802], ["N", 0.3333, 0.5, 0.3802], ["N", 0.5, 0.8333, 0.3802], ["N", 0.5, 0.3333, 0.3802], ["N", 0.6667, 0.6667, 0.3802], ["N", 0.8333, 1.0, 0.3802], ["N", 0.6667, 0.1667, 0.3802], ["N", 0.8333, 0.5, 0.3802], ["N", 0.0, 0.8333, 0.3802], ["N", 1.0, 0.3333, 0.3802], ["H", 0.3333, 1.0, 0.3575], ["H", 0.1667, 0.1667, 0.3575], ["H", 0.3333, 0.5, 0.3575], ["H", 0.5, 0.8333, 0.3575], ["H", 0.6667, 0.6667, 0.3575], ["H", 0.6667, 0.1667, 0.3575], ["H", 0.8333, 0.5, 0.3575], ["H", 0.0, 0.8333, 0.3575], ["H", 1.0, 0.3333, 0.3575], ["Ga", 0.0005, 0.5043, 0.0011], ["Ga", 0.1656, 0.8329, 0.0015], ["Ga", 0.9989, 0.9991, 0.0006], ["Ga", 0.1621, 0.3336, 0.0003], ["Ga", 0.3311, 0.6644, 0.9981], ["Ga", 0.3336, 0.1689, 0.001], ["Ga", 0.4976, 0.5014, 0.0019], ["Ga", 0.6602, 0.8316, 0.0008], ["Ga", 0.5009, 0.0034, 0.9986], ["Ga", 0.6615, 0.3373, 0.0017], ["Ga", 0.834, 0.6681, 0.9993], ["Ga", 0.8291, 0.1685, 0.9989], ["N", 0.1679, 0.6688, 0.015], ["N", 0.3331, 0.0007, 0.0136], ["N", 0.1638, 0.1668, 0.0142], ["N", 0.3275, 0.499, 0.015], ["N", 0.4964, 0.834, 0.0143], ["N", 0.495, 0.3334, 0.0162], ["N", 0.6678, 0.6685, 0.0144], ["N", 0.8311, 0.0019, 0.0128], ["N", 0.6664, 0.1705, 0.014], ["N", 0.8319, 0.5014, 0.0145], ["N", 0.9998, 0.8349, 0.0152], ["N", 0.9951, 0.3334, 0.0134], ["Ga", 0.1677, 0.6672, 0.0582], ["Ga", 0.3339, 0.0001, 0.0578], ["Ga", 0.1665, 0.167, 0.058], ["Ga", 0.3325, 0.5004, 0.0581], ["Ga", 0.4989, 0.833, 0.0576], ["Ga", 0.4992, 0.3333, 0.0589], ["Ga", 0.6673, 0.667, 0.058], ["Ga", 0.8331, 0.0004, 0.0576], ["Ga", 0.6667, 0.1669, 0.0578], ["Ga", 0.8334, 0.5005, 0.0581], ["Ga", 0.9998, 0.8332, 0.0583], ["Ga", 0.9993, 0.3332, 0.0578], ["N", 0.0, 0.5, 0.0723], ["N", 0.1667, 0.8333, 0.0723], ["N", 0.0, 0.0, 0.0723], ["N", 0.1667, 0.3333, 0.0723], ["N", 0.3333, 0.6667, 0.0723], ["N", 0.3333, 0.1667, 0.0723], ["N", 0.5, 0.5, 0.0723], ["N", 0.6667, 0.8333, 0.0723], ["N", 0.5, 0.0, 0.0723], ["N", 0.6667, 0.3333, 0.0723], ["N", 0.8333, 0.6667, 0.0723], ["N", 0.8333, 0.1667, 0.0723], ["Ga", 0.0, 0.5, 0.116], ["Ga", 0.1667, 0.8333, 0.116], ["Ga", 0.0, 0.0, 0.116], ["Ga", 0.1667, 0.3333, 0.116], ["Ga", 0.3333, 0.6667, 0.116], ["Ga", 0.3333, 0.1667, 0.116], ["Ga", 0.5, 0.5, 0.116], ["Ga", 0.6667, 0.8333, 0.116], ["Ga", 0.5, 0.0, 0.116], ["Ga", 0.6667, 0.3333, 0.116], ["Ga", 0.8333, 0.6667, 0.116], ["Ga", 0.8333, 0.1667, 0.116], ["N", 0.1667, 0.6667, 0.1303], ["N", 0.3333, 1.0, 0.1303], ["N", 0.1667, 0.1667, 0.1303], ["N", 0.3333, 0.5, 0.1303], ["N", 0.5, 0.8333, 0.1303], ["N", 0.5, 0.3333, 0.1303], ["N", 0.6667, 0.6667, 0.1303], ["N", 0.8333, 1.0, 0.1303], ["N", 0.6667, 0.1667, 0.1303], ["N", 0.8333, 0.5, 0.1303], ["N", 0.0, 0.8333, 0.1303], ["N", 1.0, 0.3333, 0.1303], ["Ga", 0.1667, 0.6667, 0.174], ["Ga", 0.3333, 1.0, 0.174], ["Ga", 0.1667, 0.1667, 0.174], ["Ga", 0.3333, 0.5, 0.174], ["Ga", 0.5, 0.8333, 0.174], ["Ga", 0.5, 0.3333, 0.174], ["Ga", 0.6667, 0.6667, 0.174], ["Ga", 0.8333, 1.0, 0.174], ["Ga", 0.6667, 0.1667, 0.174], ["Ga", 0.8333, 0.5, 0.174], ["Ga", 0.0, 0.8333, 0.174], ["Ga", 1.0, 0.3333, 0.174], ["N", 0.0, 0.5, 0.1883], ["N", 0.1667, 0.8333, 0.1883], ["N", 0.0, 0.0, 0.1883], ["N", 0.1667, 0.3333, 0.1883], ["N", 0.3333, 0.6667, 0.1883], ["N", 0.3333, 0.1667, 0.1883], ["N", 0.5, 0.5, 0.1883], ["N", 0.6667, 0.8333, 0.1883], ["N", 0.5, 0.0, 0.1883], ["N", 0.6667, 0.3333, 0.1883], ["N", 0.8333, 0.6667, 0.1883], ["N", 0.8333, 0.1667, 0.1883], ["Ga", 0.0, 0.5, 0.232], ["Ga", 0.1667, 0.8333, 0.232], ["Ga", 0.0, 0.0, 0.232], ["Ga", 0.1667, 0.3333, 0.232], ["Ga", 0.3333, 0.6667, 0.232], ["Ga", 0.3333, 0.1667, 0.232], ["Ga", 0.5, 0.5, 0.232], ["Ga", 0.6667, 0.8333, 0.232], ["Ga", 0.5, 0.0, 0.232], ["Ga", 0.6667, 0.3333, 0.232], ["Ga", 0.8333, 0.6667, 0.232], ["Ga", 0.8333, 0.1667, 0.232], ["N", 0.1667, 0.6667, 0.2463], ["N", 0.3333, 1.0, 0.2463], ["N", 0.1667, 0.1667, 0.2463], ["N", 0.3333, 0.5, 0.2463], ["N", 0.5, 0.8333, 0.2463], ["N", 0.5, 0.3333, 0.2463], ["N", 0.6667, 0.6667, 0.2463], ["N", 0.8333, 1.0, 0.2463], ["N", 0.6667, 0.1667, 0.2463], ["N", 0.8333, 0.5, 0.2463], ["N", 0.0, 0.8333, 0.2463], ["N", 1.0, 0.3333, 0.2463], ["H", 0.3333, 1.0, 0.269], ["H", 0.1667, 0.1667, 0.269], ["H", 0.3333, 0.5, 0.269], ["H", 0.5, 0.8333, 0.269], ["H", 0.6667, 0.6667, 0.269], ["H", 0.6667, 0.1667, 0.269], ["H", 0.8333, 0.5, 0.269], ["H", 0.0, 0.8333, 0.269], ["H", 1.0, 0.3333, 0.269], ["O", 0.3169, 0.1635, 0.959], ["O", 0.2185, 0.6095, 0.8731], ["O", 0.6915, 0.0445, 0.7164], ["Si", 0.6352, 0.3339, 0.7588], ["Hf", 0.8724, 0.4445, 0.8956], ["Si", 0.4277, 0.0518, 0.8288], ["O", 0.1272, 0.2871, 0.6646], ["O", 0.2465, 0.2501, 0.8542], ["Hf", 0.9941, 0.3362, 0.6874], ["N", 0.3291, 0.697, 0.7949], ["N", 0.135, 0.9378, 0.8915], ["O", 0.7691, 0.024, 0.7927], ["Hf", 0.388, 0.5382, 0.6993], ["Hf", 0.507, 0.5577, 0.8827], ["N", 0.3499, 0.8953, 0.8459], ["O", 0.5133, 0.2546, 0.7334], ["O", 0.4786, 0.4834, 0.6658], ["Hf", 0.1459, 0.7053, 0.7887], ["O", 0.3977, 0.6989, 0.7311], ["N", 0.0316, 0.6405, 0.9093], ["O", 0.5554, 0.0609, 0.8081], ["O", 0.6808, 0.2515, 0.9162], ["O", 0.2111, 0.8392, 0.6647], ["N", 0.1041, 0.9487, 0.7074], ["Hf", 0.9421, 0.4064, 0.7616], ["O", 0.031, 0.2871, 0.7678], ["O", 0.5993, 0.8503, 0.8295], ["Hf", 0.9948, 0.1922, 0.9243], ["Hf", 0.2504, 0.7099, 0.7047], ["Hf", 0.4886, 0.3237, 0.6946], ["O", 0.8827, 0.7328, 0.7285], ["O", 0.6714, 0.3739, 0.6719], ["N", 0.3117, 0.4723, 0.9047], ["Si", 0.0016, 0.6712, 0.9455], ["N", 0.331, 0.666, 0.9566], ["O", 0.3134, 0.8056, 0.9106], ["Hf", 0.1809, 0.3951, 0.8649], ["Hf", 0.8261, 0.0443, 0.7468], ["Hf", 0.142, 0.1543, 0.6973], ["N", 0.5874, 0.3874, 0.7906], ["O", 0.6248, 0.3403, 0.9623], ["O", 0.9967, 0.9877, 0.9579], ["Hf", 0.8563, 0.8972, 0.8101], ["Si", 0.1921, 0.3135, 0.7667], ["Hf", 0.8611, 0.8495, 0.691], ["N", 0.9326, 0.5241, 0.7963], ["O", 0.0914, 0.6811, 0.8355], ["O", 0.7903, 0.6993, 0.7973], ["O", 0.6528, 0.8224, 0.9585], ["O", 0.1419, 0.3165, 0.9583], ["N", 0.3277, 0.1359, 0.6733], ["O", 0.1408, 0.8251, 0.9582], ["O", 0.8152, 0.1642, 0.6657], ["Si", 0.2543, 0.9681, 0.6884], ["Si", 0.679, 0.0223, 0.6811], ["O", 0.6526, 0.008, 0.9106], ["O", 0.0693, 0.9961, 0.8204], ["Hf", 0.4788, 0.8339, 0.934], ["O", 0.9671, 0.4848, 0.6654], ["O", 0.4787, 0.1934, 0.8483], ["O", 0.0614, 0.4167, 0.8331], ["O", 0.9566, 0.9871, 0.7697], ["Si", 0.0545, 0.8112, 0.7312], ["Si", 0.665, 0.0178, 0.8198], ["O", 0.7337, 0.2662, 0.7656], ["Hf", 0.4131, 0.3053, 0.8256], ["Si", 0.669, 0.1189, 0.9367], ["Si", 0.9837, 0.507, 0.8316], ["Hf", 0.6906, 0.651, 0.7521], ["O", 0.8724, 0.987, 0.9107], ["O", 0.3041, 0.4725, 0.7581], ["O", 0.3561, 0.6742, 0.67], ["O", 0.3782, 0.5283, 0.8448], ["O", 0.508, 0.7526, 0.8821], ["O", 0.2455, 0.2705, 0.7964], ["Hf", 0.3308, 0.3521, 0.9376], ["Si", 0.6208, 0.3613, 0.9275], ["O", 0.0139, 0.3811, 0.9097], ["O", 0.1628, 0.1696, 0.9151], ["O", 0.5594, 0.5468, 0.7195], ["O", 0.9693, 0.1564, 0.7136], ["O", 0.8941, 0.3864, 0.7177], ["Hf", 0.8498, 0.5362, 0.6965], ["O", 0.3397, 0.0928, 0.8041], ["N", 0.1278, 0.8536, 0.7651], ["O", 0.7496, 0.8494, 0.731], ["O", 0.5493, 0.6772, 0.7738], ["O", 0.1849, 0.1859, 0.7459], ["O", 0.3157, 0.3361, 0.7058], ["O", 0.4852, 0.3529, 0.911], ["O", 0.3262, 0.9157, 0.7131], ["Hf", 0.1665, 0.0051, 0.9352], ["O", 0.9932, 0.0092, 0.6648], ["O", 0.822, 0.1722, 0.9543], ["N", 0.8637, 0.9074, 0.854], ["O", 0.056, 0.6855, 0.7104], ["O", 0.7438, 0.4854, 0.7403], ["Hf", 0.3878, 0.7253, 0.84], ["O", 0.5392, 0.0047, 0.6663], ["Si", 0.3913, 0.6426, 0.7667], ["Hf", 0.7393, 0.5166, 0.8191], ["Hf", 0.1863, 0.794, 0.8767], ["O", 0.7007, 0.8861, 0.6698], ["O", 0.4763, 0.4919, 0.962], ["Hf", 0.1632, 0.0467, 0.7803], ["O", 0.7448, 0.4989, 0.9126], ["O", 0.0208, 0.5438, 0.9602], ["O", 0.6888, 0.7105, 0.9011], ["O", 0.0147, 0.2013, 0.8776], ["O", 0.1775, 0.4874, 0.7038], ["O", 0.7382, 0.0883, 0.8507], ["O", 0.1221, 0.5908, 0.753], ["Hf", 0.7127, 0.9225, 0.8758], ["Hf", 0.7988, 0.8083, 0.9363], ["N", 0.8636, 0.6851, 0.9573], ["Hf", 0.0684, 0.0522, 0.8666], ["Hf", 0.1934, 0.5786, 0.922], ["N", 0.5261, 0.0147, 0.9571], ["N", 0.8334, 0.681, 0.6696], ["O", 0.581, 0.4825, 0.8478], ["N", 0.841, 0.4586, 0.8525]]}, "structure_after_r2scan": {"lattice_angstrom": [[9.567, 5.524, 0.0], [-9.567, 5.524, 0.0], [0.0, 0.0, 44.785]], "sites_fractional": [["Ga", 0.9975, 0.5015, 0.6243], ["Ga", 0.1704, 0.833, 0.6247], ["Ga", 0.0024, 0.0029, 0.6241], ["Ga", 0.1673, 0.329, 0.6247], ["Ga", 0.3373, 0.6681, 0.6279], ["Ga", 0.3349, 0.1614, 0.6291], ["Ga", 0.5001, 0.5004, 0.6257], ["Ga", 0.6696, 0.8378, 0.6268], ["Ga", 0.5041, 0.0015, 0.6264], ["Ga", 0.6702, 0.3402, 0.629], ["Ga", 0.8346, 0.6697, 0.6278], ["Ga", 0.8328, 0.1677, 0.6238], ["N", 0.1694, 0.6649, 0.6123], ["N", 0.3385, 0.0012, 0.6119], ["N", 0.1733, 0.1658, 0.6115], ["N", 0.332, 0.5002, 0.6123], ["N", 0.5019, 0.8332, 0.6124], ["N", 0.5, 0.3309, 0.6136], ["N", 0.6673, 0.6703, 0.6128], ["N", 0.834, 0.0016, 0.6109], ["N", 0.6676, 0.1736, 0.6123], ["N", 0.8314, 0.5029, 0.6118], ["N", 0.0032, 0.8342, 0.6119], ["N", 0.001, 0.3344, 0.6116], ["Ga", 0.1677, 0.6664, 0.5685], ["Ga", 0.3346, 0.0012, 0.5686], ["Ga", 0.1685, 0.1665, 0.5683], ["Ga", 0.3333, 0.5006, 0.5687], ["Ga", 0.5002, 0.8331, 0.5688], ["Ga", 0.4999, 0.332, 0.5695], ["Ga", 0.6671, 0.6676, 0.569], ["Ga", 0.8329, 0.9997, 0.5678], ["Ga", 0.6661, 0.1683, 0.5687], ["Ga", 0.8319, 0.5, 0.5686], ["Ga", 1.0, 0.8327, 0.5685], ["Ga", 0.0002, 0.3335, 0.5681], ["N", 0.0, 0.5, 0.5542], ["N", 0.1667, 0.8333, 0.5542], ["N", 0.0, 0.0, 0.5542], ["N", 0.1667, 0.3333, 0.5542], ["N", 0.3333, 0.6667, 0.5542], ["N", 0.3333, 0.1667, 0.5542], ["N", 0.5, 0.5, 0.5542], ["N", 0.6667, 0.8333, 0.5542], ["N", 0.5, 0.0, 0.5542], ["N", 0.6667, 0.3333, 0.5542], ["N", 0.8333, 0.6667, 0.5542], ["N", 0.8333, 0.1667, 0.5542], ["Ga", 0.0, 0.5, 0.5105], ["Ga", 0.1667, 0.8333, 0.5105], ["Ga", 0.0, 0.0, 0.5105], ["Ga", 0.1667, 0.3333, 0.5105], ["Ga", 0.3333, 0.6667, 0.5105], ["Ga", 0.3333, 0.1667, 0.5105], ["Ga", 0.5, 0.5, 0.5105], ["Ga", 0.6667, 0.8333, 0.5105], ["Ga", 0.5, 0.0, 0.5105], ["Ga", 0.6667, 0.3333, 0.5105], ["Ga", 0.8333, 0.6667, 0.5105], ["Ga", 0.8333, 0.1667, 0.5105], ["N", 0.1667, 0.6667, 0.4962], ["N", 0.3333, 1.0, 0.4962], ["N", 0.1667, 0.1667, 0.4962], ["N", 0.3333, 0.5, 0.4962], ["N", 0.5, 0.8333, 0.4962], ["N", 0.5, 0.3333, 0.4962], ["N", 0.6667, 0.6667, 0.4962], ["N", 0.8333, 1.0, 0.4962], ["N", 0.6667, 0.1667, 0.4962], ["N", 0.8333, 0.5, 0.4962], ["N", 0.0, 0.8333, 0.4962], ["N", 1.0, 0.3333, 0.4962], ["Ga", 0.1667, 0.6667, 0.4525], ["Ga", 0.3333, 1.0, 0.4525], ["Ga", 0.1667, 0.1667, 0.4525], ["Ga", 0.3333, 0.5, 0.4525], ["Ga", 0.5, 0.8333, 0.4525], ["Ga", 0.5, 0.3333, 0.4525], ["Ga", 0.6667, 0.6667, 0.4525], ["Ga", 0.8333, 1.0, 0.4525], ["Ga", 0.6667, 0.1667, 0.4525], ["Ga", 0.8333, 0.5, 0.4525], ["Ga", 0.0, 0.8333, 0.4525], ["Ga", 1.0, 0.3333, 0.4525], ["N", 0.0, 0.5, 0.4382], ["N", 0.1667, 0.8333, 0.4382], ["N", 0.0, 0.0, 0.4382], ["N", 0.1667, 0.3333, 0.4382], ["N", 0.3333, 0.6667, 0.4382], ["N", 0.3333, 0.1667, 0.4382], ["N", 0.5, 0.5, 0.4382], ["N", 0.6667, 0.8333, 0.4382], ["N", 0.5, 0.0, 0.4382], ["N", 0.6667, 0.3333, 0.4382], ["N", 0.8333, 0.6667, 0.4382], ["N", 0.8333, 0.1667, 0.4382], ["Ga", 0.0, 0.5, 0.3945], ["Ga", 0.1667, 0.8333, 0.3945], ["Ga", 0.0, 0.0, 0.3945], ["Ga", 0.1667, 0.3333, 0.3945], ["Ga", 0.3333, 0.6667, 0.3945], ["Ga", 0.3333, 0.1667, 0.3945], ["Ga", 0.5, 0.5, 0.3945], ["Ga", 0.6667, 0.8333, 0.3945], ["Ga", 0.5, 0.0, 0.3945], ["Ga", 0.6667, 0.3333, 0.3945], ["Ga", 0.8333, 0.6667, 0.3945], ["Ga", 0.8333, 0.1667, 0.3945], ["N", 0.1667, 0.6667, 0.3802], ["N", 0.3333, 1.0, 0.3802], ["N", 0.1667, 0.1667, 0.3802], ["N", 0.3333, 0.5, 0.3802], ["N", 0.5, 0.8333, 0.3802], ["N", 0.5, 0.3333, 0.3802], ["N", 0.6667, 0.6667, 0.3802], ["N", 0.8333, 1.0, 0.3802], ["N", 0.6667, 0.1667, 0.3802], ["N", 0.8333, 0.5, 0.3802], ["N", 0.0, 0.8333, 0.3802], ["N", 1.0, 0.3333, 0.3802], ["H", 0.3333, 1.0, 0.3575], ["H", 0.1667, 0.1667, 0.3575], ["H", 0.3333, 0.5, 0.3575], ["H", 0.5, 0.8333, 0.3575], ["H", 0.6667, 0.6667, 0.3575], ["H", 0.6667, 0.1667, 0.3575], ["H", 0.8333, 0.5, 0.3575], ["H", 0.0, 0.8333, 0.3575], ["H", 1.0, 0.3333, 0.3575], ["Ga", 0.0006, 0.5019, 0.0014], ["Ga", 0.1656, 0.8307, 0.0014], ["Ga", 0.9996, 0.9974, 0.0004], ["Ga", 0.163, 0.3317, 0.9999], ["Ga", 0.3312, 0.6623, 0.9979], ["Ga", 0.3344, 0.1669, 0.0009], ["Ga", 0.497, 0.4989, 0.0017], ["Ga", 0.6608, 0.8296, 0.0007], ["Ga", 0.5013, 0.0008, 0.9982], ["Ga", 0.6618, 0.3352, 0.0015], ["Ga", 0.835, 0.6662, 0.9991], ["Ga", 0.8294, 0.1665, 0.9987], ["N", 0.1682, 0.667, 0.015], ["N", 0.3337, 0.9987, 0.0136], ["N", 0.1646, 0.1653, 0.0142], ["N", 0.3276, 0.497, 0.015], ["N", 0.4971, 0.8321, 0.0142], ["N", 0.4957, 0.3317, 0.0162], ["N", 0.6681, 0.6663, 0.0142], ["N", 0.8318, 0.0004, 0.0128], ["N", 0.6667, 0.1684, 0.0139], ["N", 0.832, 0.4994, 0.0145], ["N", 0.0005, 0.8335, 0.0153], ["N", 0.9957, 0.3312, 0.0133], ["Ga", 0.1679, 0.6671, 0.0581], ["Ga", 0.3339, 0.9998, 0.0576], ["Ga", 0.1666, 0.1668, 0.0578], ["Ga", 0.3323, 0.5001, 0.0579], ["Ga", 0.4989, 0.8329, 0.0574], ["Ga", 0.4992, 0.3332, 0.0588], ["Ga", 0.6674, 0.6667, 0.0578], ["Ga", 0.8331, 0.0003, 0.0574], ["Ga", 0.6666, 0.1666, 0.0576], ["Ga", 0.8331, 0.5004, 0.058], ["Ga", 0.9999, 0.8332, 0.0582], ["Ga", 0.9994, 0.3329, 0.0576], ["N", 0.0, 0.5, 0.0723], ["N", 0.1667, 0.8333, 0.0723], ["N", 0.0, 0.0, 0.0723], ["N", 0.1667, 0.3333, 0.0723], ["N", 0.3333, 0.6667, 0.0723], ["N", 0.3333, 0.1667, 0.0723], ["N", 0.5, 0.5, 0.0723], ["N", 0.6667, 0.8333, 0.0723], ["N", 0.5, 0.0, 0.0723], ["N", 0.6667, 0.3333, 0.0723], ["N", 0.8333, 0.6667, 0.0723], ["N", 0.8333, 0.1667, 0.0723], ["Ga", 0.0, 0.5, 0.116], ["Ga", 0.1667, 0.8333, 0.116], ["Ga", 0.0, 0.0, 0.116], ["Ga", 0.1667, 0.3333, 0.116], ["Ga", 0.3333, 0.6667, 0.116], ["Ga", 0.3333, 0.1667, 0.116], ["Ga", 0.5, 0.5, 0.116], ["Ga", 0.6667, 0.8333, 0.116], ["Ga", 0.5, 0.0, 0.116], ["Ga", 0.6667, 0.3333, 0.116], ["Ga", 0.8333, 0.6667, 0.116], ["Ga", 0.8333, 0.1667, 0.116], ["N", 0.1667, 0.6667, 0.1303], ["N", 0.3333, 1.0, 0.1303], ["N", 0.1667, 0.1667, 0.1303], ["N", 0.3333, 0.5, 0.1303], ["N", 0.5, 0.8333, 0.1303], ["N", 0.5, 0.3333, 0.1303], ["N", 0.6667, 0.6667, 0.1303], ["N", 0.8333, 1.0, 0.1303], ["N", 0.6667, 0.1667, 0.1303], ["N", 0.8333, 0.5, 0.1303], ["N", 0.0, 0.8333, 0.1303], ["N", 1.0, 0.3333, 0.1303], ["Ga", 0.1667, 0.6667, 0.174], ["Ga", 0.3333, 1.0, 0.174], ["Ga", 0.1667, 0.1667, 0.174], ["Ga", 0.3333, 0.5, 0.174], ["Ga", 0.5, 0.8333, 0.174], ["Ga", 0.5, 0.3333, 0.174], ["Ga", 0.6667, 0.6667, 0.174], ["Ga", 0.8333, 1.0, 0.174], ["Ga", 0.6667, 0.1667, 0.174], ["Ga", 0.8333, 0.5, 0.174], ["Ga", 0.0, 0.8333, 0.174], ["Ga", 1.0, 0.3333, 0.174], ["N", 0.0, 0.5, 0.1883], ["N", 0.1667, 0.8333, 0.1883], ["N", 0.0, 0.0, 0.1883], ["N", 0.1667, 0.3333, 0.1883], ["N", 0.3333, 0.6667, 0.1883], ["N", 0.3333, 0.1667, 0.1883], ["N", 0.5, 0.5, 0.1883], ["N", 0.6667, 0.8333, 0.1883], ["N", 0.5, 0.0, 0.1883], ["N", 0.6667, 0.3333, 0.1883], ["N", 0.8333, 0.6667, 0.1883], ["N", 0.8333, 0.1667, 0.1883], ["Ga", 0.0, 0.5, 0.232], ["Ga", 0.1667, 0.8333, 0.232], ["Ga", 0.0, 0.0, 0.232], ["Ga", 0.1667, 0.3333, 0.232], ["Ga", 0.3333, 0.6667, 0.232], ["Ga", 0.3333, 0.1667, 0.232], ["Ga", 0.5, 0.5, 0.232], ["Ga", 0.6667, 0.8333, 0.232], ["Ga", 0.5, 0.0, 0.232], ["Ga", 0.6667, 0.3333, 0.232], ["Ga", 0.8333, 0.6667, 0.232], ["Ga", 0.8333, 0.1667, 0.232], ["N", 0.1667, 0.6667, 0.2463], ["N", 0.3333, 1.0, 0.2463], ["N", 0.1667, 0.1667, 0.2463], ["N", 0.3333, 0.5, 0.2463], ["N", 0.5, 0.8333, 0.2463], ["N", 0.5, 0.3333, 0.2463], ["N", 0.6667, 0.6667, 0.2463], ["N", 0.8333, 1.0, 0.2463], ["N", 0.6667, 0.1667, 0.2463], ["N", 0.8333, 0.5, 0.2463], ["N", 0.0, 0.8333, 0.2463], ["N", 1.0, 0.3333, 0.2463], ["H", 0.3333, 1.0, 0.269], ["H", 0.1667, 0.1667, 0.269], ["H", 0.3333, 0.5, 0.269], ["H", 0.5, 0.8333, 0.269], ["H", 0.6667, 0.6667, 0.269], ["H", 0.6667, 0.1667, 0.269], ["H", 0.8333, 0.5, 0.269], ["H", 0.0, 0.8333, 0.269], ["H", 1.0, 0.3333, 0.269], ["O", 0.3168, 0.1565, 0.9592], ["O", 0.2189, 0.6005, 0.8731], ["O", 0.6943, 0.0388, 0.7163], ["Si", 0.6382, 0.3261, 0.7589], ["Hf", 0.8742, 0.4386, 0.8956], ["Si", 0.4292, 0.0436, 0.8288], ["O", 0.1296, 0.2866, 0.6646], ["O", 0.2487, 0.2414, 0.8542], ["Hf", 0.9962, 0.3344, 0.688], ["N", 0.3315, 0.6906, 0.7947], ["N", 0.1345, 0.9291, 0.8921], ["O", 0.7684, 0.0148, 0.7922], ["Hf", 0.3892, 0.5346, 0.6995], ["Hf", 0.5078, 0.5495, 0.8825], ["N", 0.353, 0.8883, 0.8464], ["O", 0.5163, 0.2484, 0.7334], ["O", 0.4811, 0.4841, 0.6658], ["Hf", 0.149, 0.7011, 0.7887], ["O", 0.4012, 0.6961, 0.731], ["N", 0.0333, 0.6334, 0.9095], ["O", 0.5532, 0.0501, 0.8072], ["O", 0.68, 0.2437, 0.9161], ["O", 0.2149, 0.8388, 0.6645], ["N", 0.1043, 0.9441, 0.707], ["Hf", 0.9465, 0.4021, 0.7622], ["O", 0.0354, 0.2827, 0.7682], ["O", 0.5988, 0.8415, 0.8292], ["Hf", 0.9939, 0.1841, 0.9238], ["Hf", 0.2562, 0.7099, 0.7045], ["Hf", 0.4937, 0.3247, 0.6956], ["O", 0.885, 0.7246, 0.7276], ["O", 0.6732, 0.3728, 0.6718], ["N", 0.3112, 0.4633, 0.9043], ["Si", 0.0026, 0.6647, 0.9455], ["N", 0.3327, 0.6609, 0.9565], ["O", 0.3147, 0.7966, 0.9101], ["Hf", 0.1816, 0.3867, 0.864], ["Hf", 0.8291, 0.0406, 0.7469], ["Hf", 0.1446, 0.1525, 0.6974], ["N", 0.5911, 0.3803, 0.7906], ["O", 0.6231, 0.3315, 0.9622], ["O", 0.9963, 0.9834, 0.958], ["Hf", 0.8588, 0.8911, 0.8099], ["Si", 0.1961, 0.309, 0.7666], ["Hf", 0.8649, 0.8466, 0.691], ["N", 0.934, 0.5195, 0.7964], ["O", 0.0971, 0.6756, 0.8354], ["O", 0.7915, 0.693, 0.7965], ["O", 0.655, 0.8176, 0.9587], ["O", 0.1422, 0.3104, 0.9581], ["N", 0.3298, 0.1342, 0.6734], ["O", 0.1422, 0.8193, 0.9584], ["O", 0.8174, 0.162, 0.6657], ["Si", 0.2567, 0.9666, 0.6885], ["Si", 0.6815, 0.0192, 0.681], ["O", 0.6559, 0.0024, 0.9103], ["O", 0.0702, 0.9915, 0.8203], ["Hf", 0.4794, 0.8257, 0.9331], ["O", 0.9683, 0.4812, 0.6652], ["O", 0.4836, 0.1861, 0.8482], ["O", 0.062, 0.4101, 0.8327], ["O", 0.9597, 0.9833, 0.7693], ["Si", 0.0577, 0.807, 0.7309], ["Si", 0.663, 0.0077, 0.819], ["O", 0.738, 0.259, 0.765], ["Hf", 0.4158, 0.2969, 0.826], ["Si", 0.6686, 0.1115, 0.9364], ["Si", 0.9857, 0.5021, 0.8315], ["Hf", 0.6934, 0.6447, 0.7518], ["O", 0.874, 0.979, 0.9098], ["O", 0.3065, 0.4677, 0.7571], ["O", 0.3593, 0.6726, 0.6697], ["O", 0.3793, 0.5209, 0.8448], ["O", 0.5095, 0.7449, 0.8818], ["O", 0.2507, 0.2674, 0.7962], ["Hf", 0.3299, 0.3429, 0.9372], ["Si", 0.6219, 0.3544, 0.9274], ["O", 0.0126, 0.373, 0.9099], ["O", 0.162, 0.1608, 0.9149], ["O", 0.5596, 0.5362, 0.7195], ["O", 0.9733, 0.1563, 0.7138], ["O", 0.8987, 0.3858, 0.7181], ["Hf", 0.8537, 0.5343, 0.6972], ["O", 0.3389, 0.0841, 0.8046], ["N", 0.129, 0.8483, 0.7649], ["O", 0.7548, 0.8447, 0.731], ["O", 0.5521, 0.6712, 0.7732], ["O", 0.1883, 0.1818, 0.7456], ["O", 0.318, 0.3331, 0.7055], ["O", 0.4868, 0.3471, 0.9108], ["O", 0.328, 0.9144, 0.7134], ["Hf", 0.1662, 0.9979, 0.9354], ["O", 0.9949, 0.0074, 0.6647], ["O", 0.8214, 0.166, 0.9543], ["N", 0.864, 0.8971, 0.8538], ["O", 0.0614, 0.6827, 0.7101], ["O", 0.7445, 0.4784, 0.7401], ["Hf", 0.3874, 0.7168, 0.8401], ["O", 0.5415, 0.0022, 0.6663], ["Si", 0.3944, 0.6375, 0.7665], ["Hf", 0.7417, 0.512, 0.819], ["Hf", 0.1863, 0.7871, 0.8766], ["O", 0.7029, 0.8835, 0.6694], ["O", 0.4725, 0.4823, 0.9622], ["Hf", 0.165, 0.0417, 0.7801], ["O", 0.7475, 0.4924, 0.9132], ["O", 0.0195, 0.5369, 0.9606], ["O", 0.6865, 0.7, 0.9019], ["O", 0.0156, 0.194, 0.8774], ["O", 0.1799, 0.4869, 0.7035], ["O", 0.7374, 0.0799, 0.8499], ["O", 0.1235, 0.5865, 0.7533], ["Hf", 0.713, 0.915, 0.8751], ["Hf", 0.7995, 0.8029, 0.9361], ["N", 0.866, 0.6814, 0.9573], ["Hf", 0.0696, 0.044, 0.8667], ["Hf", 0.1947, 0.5699, 0.9217], ["N", 0.5261, 0.0061, 0.9568], ["N", 0.836, 0.6785, 0.6695], ["O", 0.5824, 0.4743, 0.8477], ["N", 0.8454, 0.4584, 0.8529]]}, "definitions": "The barrier for holes is the channel's valence edge less the insulator's, and that for electrons is the insulator's conduction edge less the channel's. By our own rule, the glass's valence edge passes over one filled level for every 20 anions, which in oxides usually puts it 0.2 to 0.7 eV under the highest, and with nitrogen can put it further. Its conduction edge passes over up to as many empty levels that are spread over fewer than ten atoms.", "run_times": ["r²SCAN and HSE06 on the channel's crystal (4 atoms): 11 s on 16 vCPUs (Intel Xeon).", "melt, quench and vibrations of the glass with PET-MAD, 6 runs (104 atoms): 2,120 to 2,513 s each on 4 vCPUs (AMD EPYC).", "r²SCAN relaxation of the glass in the DFT code, 6 runs (104 atoms): 270 to 1,382 s each on 16 vCPUs (Intel Xeon).", "levels of the glass in the DFT code, once with HSE06 and twice with dielectric-dependent PBE0, 6 runs (104 atoms): 652 to 1,276 s each on 16 vCPUs (Intel Xeon).", "melt and quench of the insulator on the channel with PET-MAD, 10 runs (289 atoms): 601 to 1,875 s each on 16 vCPUs (AMD EPYC, Intel Xeon).", "r²SCAN relaxation of the stack in the DFT code, 10 runs (379 atoms): 541 to 1,577 s each on 16 vCPUs (Intel Xeon)."]}